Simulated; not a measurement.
{"formula": "Ca3Zn4Si2", "space_group": "C2/m", "property": "plasma frequency and Fermi velocity", "method": {"name": "r²SCAN", "program": "The DFT code and BoltzTraP2 26.3.1", "known_error": "In our tests on 28 metals, its plasma frequencies missed the measured ones by 13% in the median and were mostly too high, most of all in the magnets Fe and FeSn, at 1.7 and 2.6 times the measured."}, "notes": ["BoltzTraP2 interpolated the bands from 853 irreducible k-points. The sums over the Fermi surface are at 300 K, without spin–orbit coupling. The plasma frequency is Drude's, unscreened. All electrons are taken to have one mean free path λ, which isn't calculated. Correlations that make electrons heavier are left out."], "structure": {"cell": {"a": 10.939, "b": 4.237, "c": 8.47, "beta": 105.61}, "sites": [["Ca", "2a", 0, 0, 0], ["Ca", "4i", 0.3303, 0, 0.3401], ["Zn", "4i", 0.0496, 0, 0.3826], ["Zn", "4i", 0.2789, 0, 0.9387], ["Si", "4i", 0.3926, 0, 0.7267]], "relaxed_in": "r²SCAN", "starting_structure": "a calculated one from the Alexandria database"}, "values": {"plasma_frequency_eV": 3.81, "rms_fermi_velocity_1e5_m_per_s": 6.25, "resistivity_times_mean_free_path_1e-16_ohm_m2": 22.5, "lowest_plasma_frequency_eV": 3.08, "highest_plasma_frequency_eV": 4.37, "resistivity_times_mean_free_path_along_best_axis_1e-16_ohm_m2": 16.5, "resistivity_times_mean_free_path_along_worst_axis_1e-16_ohm_m2": 37.6}, "ground_state": {"method": "r²SCAN", "program": "dft", "energy_above_hull_meV_per_atom": 25, "magnetic_order": "none"}, "notes_on_the_results": {"notes": ["The plasma frequency is 4.37 eV at 4° from a, 3.85 along b and 3.08 at 4° from the normal to the ab plane, with a root mean square of 3.81. On their own k-mesh, these sums have 0.30 states per eV and atom at the Fermi level.", "The resistivity times λ is 16.5 × 10⁻¹⁶ Ω m² at 5° from the normal to the bc plane, 21.5 along b and 37.6 at 5° from c, with a harmonic mean of 22.5."]}, "run_times": {"this_property": ["r²SCAN single point with band energies, 5 runs (9 atoms, 240 k-points): from 11 s (bands at 128 k-points) to 33 s (bands at 353 k-points) on 16 vCPUs, summing to 92 s.", "BoltzTraP2, band interpolation and Boltzmann transport, 3 runs (9 atoms, 4 bands): from 5 s (128 irreducible k-points) to 7 s (853 irreducible k-points) on 4 vCPUs (Intel Xeon), summing to 17 s.", "Together these used 26 vCPU-minutes."]}}